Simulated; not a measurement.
{"formula": "Cs2NaInI6", "space_group": "Fm-3m", "property": "orbital make-up of the electronic states", "method": {"name": "r²SCAN+rVV10, with Löwdin's projections of the states", "program": "our DFT code", "known_error": "In our tests on 61 crystals, our DFT code and VASP agreed within 0.05 eV on a centre and 1 point on a share nine times in ten, but another choice of orbitals often changes a share by 10 to 60% of itself, and typically moves a centre by 0.1 eV, or by 0.3 for an early metal's d and 0.7 for a metal's p."}, "notes": ["Our DFT code projects the states on free atoms' orbitals, made orthogonal by Löwdin's method, and our own script averages over energy, so counts and shares are approximate.", "A shell's centre is the mean energy of the middle 80% of its filled states, over all its element's atoms, and its marks are the means around their 10% and 90% points. Its count includes its share of the bonds, so a formally empty shell has one too.", "Energies are from the valence-band top, and states are counted down to −17 eV. A shell may have gaps between its marks, so its centre is a mean and needn't be a level. Weight in a distant band can pull a mark far out, and the centre too.", "The shares of the highest filled and the lowest empty state are means over any states that are degenerate with them. Those within 0.3 eV can differ, since a flatter band nearby can outweigh that state.", "The rest of the states lies in shells that aren't named, such as most elements' outer s, or in no orbital, as between the atoms. Most metals' empty p shells aren't projected on, so their neighbours' counts and shares take in part of that weight.", "The empty d shell of Cs isn't projected on, so the other atoms' shares take in part of that weight.", "These states are calculated without spin–orbit coupling, which would split Cs 5p, I 5p and In 5p.", "The remaining notes are on the crystal's structure and ground state.", "The gap of a halide in r²SCAN+rVV10 is typically 25 to 35% too narrow, by our tests.", "With spin–orbit coupling a gap in r²SCAN+rVV10 is usually too narrow, so it needn't be nearer the real one than the gap without."], "structure": {"cell": {"a": 11.955}, "sites": [["Cs", "8c", 0.25, 0.25, 0.25], ["Na", "4a", 0, 0, 0], ["In", "4b", 0.5, 0.5, 0.5], ["I", "24e", 0.2572, 0, 0]], "relaxed_in": "r²SCAN+rVV10", "starting_structure": "a calculated one from the Alexandria database"}, "values": {"filled_shells": {"Cs 5p": {"electrons_per_atom": 6.0, "centre_eV": -7.46, "lower_mark_eV": -7.5, "upper_mark_eV": -7.4}, "In 5s": {"electrons_per_atom": 1.0, "centre_eV": -5.81, "lower_mark_eV": -12.0, "upper_mark_eV": -5.0}, "In 5p": {"electrons_per_atom": 1.7, "centre_eV": null, "lower_mark_eV": null, "upper_mark_eV": -2.3}, "I 5p": {"electrons_per_atom": 5.5, "centre_eV": -1.23, "lower_mark_eV": -2.9, "upper_mark_eV": -0.3}}, "shares_within_0.3_eV_of_the_valence_band_top_percent": {"I 5p": 99, "the rest": 1}, "shares_within_0.3_eV_of_the_conduction_band_bottom_percent": {"In 5s": 43, "I 5p": 32, "the rest": 25}, "shares_of_the_highest_filled_state_percent": {"I 5p": 100}, "shares_of_the_lowest_empty_state_percent": {"In 5s": 45, "I 5p": 26, "the rest": 29}}, "ground_state": {"method": "r²SCAN+rVV10", "program": "our DFT code", "energy_above_hull_meV_per_atom": 26, "magnetic_order": "none"}, "notes_on_the_results": {"notes": ["Part of In 5p lies far down, among the s bands, which pull its lower mark down to −11.6 eV, and can pull its centre too, which comes out at −5.50 eV, so neither is given as a value.", "The highest energy at which Cs 5p holds most of the states is −7.42 eV, and the next band begins 2.00 eV above that."]}, "run_times": {"this_property": ["Our DFT code, r²SCAN+rVV10 single point with density of states (10 atoms, 4×4×4 k-mesh, 8×8×8 k-mesh for the density of states): 22 s on 16 vCPUs (Intel Xeon)."]}}